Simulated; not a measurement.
{"formula": "CuGa2Se4", "space_group": "P-42m", "property": "optical response and colour of a metal", "method": {"name": "r²SCAN", "program": "dft", "known_error": "In our tests on 21 metals, its reflectance near 633 nm missed the measured one by 4 percentage points in the median, but by 19 to 28 in copper, TiN and AuAl₂, and in an earlier test by 38 in VN."}, "notes": ["The spectrum is that of independent particles, without local fields or spin–orbit coupling. The free electrons' damping isn't calculated, but taken as 0.1 eV. The transitions between bands are smeared by 0.1 eV, and their lifetimes, which would smooth peaks and dips, are left out.", "A reflectance is a flat surface's at normal incidence, and the colour is that of its mirror reflection in daylight. They and ε are means over polarisations. The film is free-standing and has that mean ε, and the sunlight is AM1.5G. The sphere is far smaller than the wavelength, and a value for a range is a mean over photon energy.", "The lowest plasmon is taken as the first energy at which ε₁ rises through zero with an ε₂ under 2, or under 5 if that zero is sharp. The strongest peak of energy loss can lie far higher."], "structure": {"cell": {"a": 5.313, "c": 5.805}, "sites": [["Cu", "1a", 0, 0, 0], ["Ga", "2f", 0.5, 0, 0.5], ["Se", "4n", 0.2614, 0.2614, 0.2388]], "relaxed_in": "r²SCAN", "starting_structure": "a calculated one, made by putting other elements into a structure from the Materials Project or the Crystallography Open Database and relaxing it with the learned potential PET-OMat"}, "values": {"unscreened_plasma_energy_of_free_electrons_eV": 2.63, "least_unscreened_plasma_energy_over_polarisations_eV": 1.78, "polarisation_of_plasmon_and_onset": "across c", "lowest_plasmon_eV": 1.38, "interband_onset_eV": null, "width_of_clear_window_above_plasmon_eV": 0.0, "reflectance_percent": {"450 nm": 22, "550 nm": 17, "633 nm": 15, "650 nm": 14}, "permittivity_at_633_nm": {"ε1": 4.8, "ε2": 1.5}, "interband_ε2": {"0.5 eV": 8.7, "0.75 eV": 4.2, "1 eV": 1.8, "1.25 eV": 1.2, "1.5 eV": 1.6, "2 eV": 1.4, "3 eV": 2.2, "5 eV": 9.0}, "colour_CIELAB": {"L*": 48, "a*": 0, "b*": -10, "C*": 10}, "sunlight_absorbed_by_an_opaque_piece_percent": 72, "daylight_through_a_10_nm_film_percent": 83, "width_of_hyperbolic_range_eV": 0.42, "absorption_of_a_small_sphere_in_water_um2_per_um3": {"400 to 700 nm": 3.7, "700 to 1350 nm": 14}, "mean_interband_ε2_from_800_to_2500_nm": 2.9}, "ground_state": {"method": "r²SCAN", "program": "dft", "energy_above_hull_meV_per_atom": 38, "magnetic_order": "none"}, "notes_on_the_results": {"notes": ["The free electrons' plasma energy is 2.63 eV (3.0 across c and 1.8 along c). The plasmon is given for light polarised across c, where the crystal conducts best. With the transitions between bands, the lowest plasmon lies at 1.38 eV, where that polarisation's ε₁ rises through zero and ε₂, with the free electrons' part, is 1.4. By axis, the lowest plasmons are: 1.38 eV across c and 0.74 eV along c.", "Up to 8 eV, the mean ε₂ of the transitions between bands has local peaks of 1.8 at 1.4 eV and 10 at 5.3 eV. For light polarised across c, the ε₂ of the transitions between bands is already over 1 at 0.3 eV, the lowest energy that is looked at, so no onset is given. But it falls under 1 higher up. Counting only energies below 5 eV, it stays there longest from 2.00 eV, and that stretch ends at 2.63 eV. It is over 1 at the plasmon, so no clear window, in which it would stay under 1, opens there.", "At 633 nm, by axis, ε is 3.5 + 1.2i across c and 7.3 + 2.0i along c. Depending on the polarisation, it reflects 11% across c and 22% along c, a contrast of 12 points by the unrounded values.", "Between 0.5 and 5 eV, a small sphere of it in water absorbs with its most prominent peak at 1.16 eV, where its cross-section for each volume is 38 μm² per μm³ and ε is −3.0 + 2.1i for the polarisation that absorbs most. The sphere's plasmon needs ε₁ near −3.5 and a small ε₂.", "From 0.81 eV to 1.23 eV the crystal is hyperbolic: ε₁ is negative for one polarisation and positive for another, and in both larger in size than ε₂. The loss matters least at 0.92 eV, where ε is −8.7 + 4.2i across c and 3.3 + 1.0i along c. Its lower end is set by the positive ε₁, and just beyond it ε is 1.3 + 1.3i along c. Its upper end is set by the negative ε₁, and just beyond it ε is −1.8 + 1.8i across c."]}, "run_times": {"this_property": ["r²SCAN single point with independent-particle optics (7 atoms, 360 k-points, 180-point k-mesh for the optics, 102 bands, k·p interpolation between the k-points): 56 s on 4 vCPUs (AMD EPYC)."]}}